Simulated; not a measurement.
{"formula": "La2CoCu3Ge4", "space_group": "P-4m2", "property": "Bader charges", "method": {"name": "r²SCAN, with Bader's analysis of the density", "program": "our DFT code", "known_error": "In our tests on over 100 crystals, our DFT code's and VASP's mean charges of an element differed by 0.01 e in the median, and by about 0.3 e at most, in perchlorates, where our DFT code's match a calculation with all the electrons."}, "notes": ["Sites are numbered by element in the order of the structure's list, and are given only where an element's atoms differ by 0.05 e or more.", "A Bader charge is not an oxidation state: in a salt it's usually smaller, and in an alloy it also counts how the atoms share the space.", "Our own script averages the atoms' charges, and gives any maximum of the density on a bond between two like atoms of a non-metal or metalloid to those atoms.", "Electrons between the atoms, as in an electride, count as an atom's unless the density has a maximum there.", "The remaining notes are on the crystal's structure and ground state.", "r²SCAN puts the magnetic metals Cr, Fe and Co too low in energy beside many of their compounds, so one that has been made can seem unstable, most of all where that element is among its competing phases.", "r²SCAN can give a metal moments that are too large, or that the real one lacks, and can choose the wrong order."], "values": {"mean_charges_e": {"La": 1.53, "Co": -0.1, "Cu": -0.29, "Ge": -0.52}, "charges_of_unlike_sites_e": {"Cu1": -0.22, "Cu2": -0.32, "Ge1": -0.37, "Ge2": -0.36, "Ge3": -0.68}, "mean_basin_volumes_Å3": {"La": 21.3, "Co": 14.8, "Cu": 14.8, "Ge": 19.5}}, "structure": {"cell": {"a": 4.232, "c": 10.054}, "sites": [["La", "2g", 0, 0.5, 0.2468], ["Co", "1a", 0, 0, 0], ["Cu", "1b", 0.5, 0.5, 0], ["Cu", "2g", 0, 0.5, 0.6278], ["Ge", "1c", 0.5, 0.5, 0.5], ["Ge", "1d", 0, 0, 0.5], ["Ge", "2g", 0, 0.5, 0.8729]], "relaxed_in": "r²SCAN", "starting_structure": "a calculated one from the Alexandria database"}, "ground_state": {"method": "r²SCAN", "program": "our DFT code", "energy_above_hull_meV_per_atom": 42, "magnetic_order": "antiferromagnetic"}, "run_times": {"this_property": ["Our DFT code, r²SCAN single point with Bader charges (20 atoms, 288 k-points, spin-polarised): 2.5 min on 16 vCPUs (AMD EPYC)."]}}